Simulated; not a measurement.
{"formula": "NbCoB3", "space_group": "Cmcm", "property": "optical response and colour of a metal", "method": {"name": "r²SCAN", "program": "dft", "known_error": "In our tests on 21 metals, its reflectance near 633 nm missed the measured one by 4 percentage points in the median, but by 19 to 28 in copper, TiN and AuAl₂, and in an earlier test by 38 in VN."}, "notes": ["The spectrum is that of independent particles, without local fields or spin–orbit coupling. The free electrons' damping isn't calculated, but taken as 0.1 eV. The transitions between bands are smeared by 0.1 eV, and their lifetimes, which would smooth peaks and dips, are left out.", "A reflectance is a flat surface's at normal incidence, and the colour is that of its mirror reflection in daylight. They and ε are means over polarisations. The film is free-standing and has that mean ε, and the sunlight is AM1.5G. The sphere is far smaller than the wavelength, and a value for a range is a mean over photon energy.", "The lowest plasmon is taken as the first energy at which ε₁ rises through zero with an ε₂ under 2, or under 5 if that zero is sharp. The strongest peak of energy loss can lie far higher. Over 8 eV ε₁ often grazes zero, so the plasmon can be many eV wide, and another zero could have counted. Its energy hasn't been tested against measurement.", "The remaining notes are on the crystal's structure and ground state.", "r²SCAN puts the magnetic metals Cr, Fe and Co too low in energy beside many of their compounds, so one that has been made can seem unstable, most of all where that element is among its competing phases."], "values": {"unscreened_plasma_energy_of_free_electrons_eV": 3.9, "least_unscreened_plasma_energy_over_polarisations_eV": 3.22, "polarisation_of_plasmon_and_onset": "along c", "lowest_plasmon_eV": 23.58, "interband_onset_eV": null, "reflectance_percent": {"450 nm": 51, "550 nm": 55, "633 nm": 58, "650 nm": 59}, "permittivity_at_633_nm": {"ε1": 0.96, "ε2": 26}, "interband_ε2": {"0.5 eV": 57, "0.75 eV": 42, "1 eV": 35, "1.25 eV": 28, "1.5 eV": 38, "2 eV": 26, "3 eV": 17, "5 eV": 11}, "colour_CIELAB": {"L*": 79, "a*": 1, "b*": 4, "C*": 4}, "sunlight_absorbed_by_an_opaque_piece_percent": 42, "daylight_through_a_10_nm_film_percent": 19, "width_of_hyperbolic_range_eV": 0.0, "absorption_of_a_small_sphere_in_water_um2_per_um3": {"400 to 700 nm": 13, "700 to 1350 nm": 3.9}, "mean_interband_ε2_from_800_to_2500_nm": 38}, "structure": {"cell": {"a": 3.184, "b": 17.766, "c": 3.06}, "sites": [["Nb", "4c", 0, 0.077, 0.25], ["Co", "4c", 0, 0.7945, 0.25], ["B", "4c", 0, 0.3697, 0.25], ["B", "4c", 0, 0.4743, 0.25], ["B", "4c", 0, 0.6827, 0.25]], "relaxed_in": "r²SCAN", "starting_structure": "a calculated one, made by putting other elements into a structure from the Materials Project or the Crystallography Open Database and relaxing it with the learned potential PET-OMat"}, "ground_state": {"method": "r²SCAN", "program": "dft", "energy_above_hull_meV_per_atom": 9, "magnetic_order": "none"}, "notes_on_the_results": {"notes": ["The free electrons' plasma energy is 3.90 eV (3.8 along a, 3.2 along b and 4.6 along c). The plasmon is given for light polarised along c, where the crystal conducts best. That polarisation's ε₁ first rises through zero at 0.85 eV, but with an ε₂ of 32 that is too damped to count as a plasmon. The lowest zero that is sharp, or has little loss, is the plasmon at 23.58 eV.", "Up to 8 eV, the mean ε₂ of the transitions between bands has a local peak of 38 at 1.5 eV. For light polarised along c, the ε₂ of the transitions between bands is already over 1 at 0.3 eV, the lowest energy that is looked at, so no onset is given. A clear window, in which it stays under 1 just above the plasmon, is looked for only where the plasmon lies under 5 eV.", "At 633 nm, by axis, ε is 5.4 + 32i along a, −1.8 + 26i along b and −0.74 + 21i along c. Depending on the polarisation, it reflects 59% along a, 59% along b and 55% along c, a contrast of 4 points.", "The absorption of a small sphere of it in water has no strong, clear peak between 0.5 and 5 eV, but rises to 44 μm² per μm³ by 5 eV. The sphere's plasmon needs ε₁ near −3.5 and a small ε₂.", "From 1.58 eV to 3.23 eV, ε₁ is negative for one polarisation and positive for another, and that is the widest of several such stretches. But to count as hyperbolic it has to be larger in size than ε₂ in both, and no such range is 0.05 eV wide. Within that stretch it comes nearest at 2.32 eV, where ε is −4.0 + 23i along a, 0.77 + 21i along b and 2.8 + 18i along c."]}, "run_times": {"this_property": ["r²SCAN single point with independent-particle optics (10 atoms, 720 k-points, 360-point k-mesh for the optics, 93 bands, k·p interpolation between the k-points): 87 s on 4 vCPUs (AMD EPYC)."]}}